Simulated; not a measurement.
{"formula": "CaMnSbO6", "space_group": "P-31c", "property": "magnetocrystalline anisotropy and orbital moments", "method": {"name": "r²SCAN with spin–orbit coupling, by second variation with a local stand-in for r²SCAN's exchange–correlation kernel in the spins' response", "program": "dft", "known_error": "On 20 ferromagnetic metals in our tests, given their measured structures and orders, it had the measured easy direction for 15 and the anisotropy constant within a factor of two for 10, but another order can reverse its sign."}, "notes": ["The finest k-mesh has 2,048 points, with 128 empty bands and a smearing of 0.1 eV.", "The remaining notes are on the crystal's structure and ground state.", "r²SCAN+U can choose the wrong magnetic order, or give one to a crystal that really has none."], "caution": "The crystal's structure or ground state is in some doubt; see the notes after the results.", "structure": {"cell": {"a": 5.114, "c": 9.931}, "sites": [["Ca", "2b", 0, 0, 0], ["Mn", "2c", "1/3", "2/3", 0.25], ["Sb", "2d", "2/3", "1/3", 0.25], ["O", "12i", 0.0134, 0.3758, 0.1432]], "relaxed_in": "r²SCAN+U (U = 1.7 eV on Mn)", "starting_structure": "a calculated one from the Alexandria database"}, "values": {"anisotropy_constant_MJ_per_m3": null}, "ground_state": {"method": "r²SCAN+U", "program": "dft", "energy_above_hull_meV_per_atom": 130, "magnetic_order": "ferromagnetic"}, "notes_on_the_results": {"notes": ["None of the figures below is given as a value, since it is an oxide or a halide that comes out as a metal, which is often false and then spoils the anisotropy.", "Spin–orbit coupling is added to the collinear state by second variation. In r²SCAN the spin moments within atomic spheres are Mn 2.27, O −0.10 μB. This calculation leaves out the U, so its moments and gap differ from the ground state's. The net spin moment gives μ₀M = 0.21 T.", "The spins come out lying in the plane at right angles to c. Along c they cost 0.0019 meV per magnetic atom more, so K = −0.0027 MJ/m³, to within about 0.0087 from the k-points and their smearing.", "Orbital moments within atomic spheres, in second variation, with the spins along c and then along [1 −1 0], and positive where parallel to the atom's spin: Mn −0.018 and −0.022 μB.", "The remaining notes are on the crystal's structure and ground state.", "The crystal comes out as a metal with its U, which suits insulators: a U favours moments, and an order of charges or orbitals that would open a gap can be missed."]}, "run_times": {"this_property": ["r²SCAN single point with force-theorem magnetic anisotropy, 2 runs (18 atoms, 256 k-points, spin-polarised): 43 s and 1.8 min (2,048-point k-mesh for the non-self-consistent bands) on 16 vCPUs (AMD EPYC).", "pymatgen, Ewald sums of magnetic dipoles: 1 s on 4 vCPUs (AMD EPYC).", "Together these used 41 vCPU-minutes."]}}